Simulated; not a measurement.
{"formula": "SrAg3Co4O12", "space_group": "Im-3", "property": "band gap", "method": {"name": "HSE06, without phonons or spin–orbit coupling", "program": "dft", "known_error": "In our tests HSE06 and r²SCAN disagreed on which magnets are half-metals, as on Co₂MnSi and Co₂FeSi, and we have no test of one spin's gap against measurement."}, "notes": ["HSE06 exaggerates a metal's splitting of the spins, and can make a half-metal of one that really has no such gap, or no moments.", "The calculation keeps the crystal's symmetry, so it could miss a gap that needs orbitals or charges to order, or atoms to pair.", "The remaining notes are on the crystal's structure and ground state.", "r²SCAN+U can choose the wrong magnetic order, or give one to a crystal that really has none."], "caution": "The crystal's structure or ground state is in some doubt; see the notes after the results.", "values": {"band_gap_eV": 0.0, "gap_of_one_spin_eV": 2.68, "sizes_of_the_largest_moments_within_atomic_spheres_μB": {"Co": 1.88}}, "structure": {"cell": {"a": 7.423}, "sites": [["Ag", "6b", 0, 0.5, 0.5], ["Sr", "2a", 0, 0, 0], ["Co", "8c", 0.25, 0.25, 0.25], ["O", "24g", 0, 0.186, 0.3014]], "relaxed_in": "r²SCAN+U (U = 2.3 eV on Co)", "starting_structure": "a calculated one from the Open Quantum Materials Database"}, "ground_state": {"method": "r²SCAN+U", "program": "dft", "energy_above_hull_meV_per_atom": 71, "band_gap_eV": 0.0, "magnetic_order": "ferromagnetic"}, "notes_on_the_results": {"notes": ["It is a half-metal in HSE06: the minority spin has a gap of 2.68 eV, with the Fermi level about 1.2 eV above the gap's lower edge.", "In r²SCAN+U it is a half-metal too.", "The remaining notes are on the crystal's structure and ground state.", "The Co ions lie on a symmetry axis and, by a rough count from the net moment, may have their d level partly filled, and no run started from a Jahn–Teller distortion that alternates from ion to ion. So r²SCAN+U could have missed a gap that needs such a distortion, or an order of the orbitals or charges.", "The crystal comes out as a metal with its U, which suits insulators: a U favours moments, and an order of charges or orbitals that would open a gap can be missed."]}, "run_times": {"this_property": ["HSE06 single point with band energies (20 atoms, 5×5×5 k-mesh, bands at 5 k-points, spin-polarised): 2.4 min on 16 vCPUs (Intel Xeon).", "HSE06 single point with band energies (20 atoms, 5×5×5 k-mesh, bands at 5 k-points, spin-polarised): 57 s on 32 vCPUs (Intel Xeon).", "PBEsol+U single point, 6 runs (20 atoms, 3×3×3 k-mesh, spin-polarised): 13 to 26 s each on 4 vCPUs (Intel Xeon), summing to 1.9 min.", "PBEsol+U search for the lowest filling of the orbitals (20 atoms, 3×3×3 k-mesh, spin-polarised, light settings): 5.5 min on 4 vCPUs (Intel Xeon).", "Together these used 99 vCPU-minutes."]}}